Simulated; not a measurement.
{"material": "amorphous SiO₂/largely crystalline HfO₂ with an oxide layer of 50% Sn and 50% Te", "family": "dipole layers between amorphous silica and largely crystalline hafnia", "design": {"dopant": "Sn", "codopant": "Te", "share": 50}, "added_cations_1e14_per_cm2": {"Sn": 3.63, "Te": 3.63}, "method": "Learned potentials made this structure. NEP89 quenched the two films, and PET-MAD relaxed them, and then, with every mass set to 25 u, melted the middle of the stack at 5000 K, held it at 3200 K for 4.5 ps, cooled it to 1400 K in 9 ps and then to 100 K, and relaxed it. r²SCAN at 500 eV (PAW, Γ point, dipole correction) then relaxed it for up to 12 steps, towards 0.12 eV/Å. Atoms tagged 0 stayed where the potentials put them, and those tagged 2 moved as one body. The undoped stacks' and crystalline oxides' values were calculated beforehand in the DFT code, with the same PAW files. A threshold shift is the vacuum step of a blank, which is the same stack with a layer of HfO₂, less this stack's.", "check_against_measurements": "This method missed its check: for six elements, differences between mean shifts were 0.32 V off, where 0.25 was allowed and predicting no change gives 0.44. That supports a large change's direction, and not its size. The other quantities are unchecked. No measured shift was compared for Sn. No measured shift was compared for Te.", "limits": "There is no silicon channel, gate metal or fixed charge, and the layer was put at the interface by hand. The potentials have no explicit long-range electrostatics. PET-MAD's energies favour large dipoles more than r²SCAN's do, so it probably exaggerates differences between layers. The slab's free faces can set its gap. The melt's height is fixed by an assumed volume for each oxide, which the added thickness mostly repeats.", "note": "This is one small glass. Its step scatters from glass to glass by 0.6 to 1.2 V, depending on the layer, so only the mean of many is a prediction. A state's shares are as the DFT code divides it among the atoms, and another division would give other shares.", "zero_of_the_shifts": "The blank only adds HfO₂ to HfO₂, which should shift nothing, yet its vacuum step lies 0.26 ± 0.05 V from that of the stack with no layer, for an unknown cause. So the zero of these shifts is unsure by about that much, and those from the blank were mostly more negative than the measured ones.", "threshold_shift_of_all_cells_V": {"mean": -0.39, "standard_error": 0.078, "cells": 126, "mean_from_the_stack_with_no_layer": -0.134}, "r2SCAN": {"vacuum_step_hafnia_less_silica_eV": 0.205, "slab_gap_eV": 1.698, "highest_filled_state_shares": {"Si": 0.0, "O": 0.95, "Hf": 0.05, "Te": 0.0, "Sn": 0.0}, "lowest_empty_state_shares": {"Si": 0.02, "O": 0.51, "Hf": 0.01, "Te": 0.06, "Sn": 0.4}, "threshold_shift_V": -1.056, "largest_force_left_eV_per_angstrom": 0.818, "dopants": {"Sn": {"effective_coordination_number": 4.96, "oxygen_bond_angstrom": 2.01, "share_of_its_oxygens_on_Si": 0.53, "share_of_its_oxygens_on_Hf": 0.26}, "Te": {"effective_coordination_number": 3.29, "oxygen_bond_angstrom": 1.928, "share_of_its_oxygens_on_Si": 0.5, "share_of_its_oxygens_on_Hf": 0.14}}, "Si_O_Si_bridges": 38, "oxygens_on_one_Si": 20, "O_O_bonds": 0}, "structure_from_the_learned_potentials": {"cell_angstrom": [10.5, 10.5, 30.0], "elements": "Si O Si O O O O O O Si O O O O Si Si O Si O Si O O O O Si O Si Si O O Si O O Si Si Si O O O Si O Si O O O Si Si Si Si O O O O O O O O O O O Si Si O O Si O O Si O O O O O O O Hf Hf O O Hf O O O Hf O O Hf O Hf O O Hf O Hf O O Hf Hf O O Hf O O Hf O O O O Hf Hf Hf O O O O O Hf O Hf O O O O O O O O Hf Hf O O O Hf Hf Hf O O O O O O Hf Hf O O O O O O O Te O O O O Sn O Te Sn Te Sn O Te O O O Sn O", "tags": "000101000011010100011110011110011111011001010010000110010001110111100011112121111121212121212111112212112121222211122122222112111221221212221222111111111111111111111111", "positions_angstrom": [[9.522, 5.212, 6.627], [1.116, 10.161, 7.837], [8.882, 2.516, 6.62], [0.873, 9.504, 14.493], [2.77, 6.05, 5.794], [9.488, 0.604, 13.241], [8.828, 3.955, 5.843], [6.67, 3.954, 9.193], [2.35, 8.626, 5.912], [1.227, 9.735, 6.247], [3.393, 9.745, 15.095], [0.588, 7.351, 10.515], [7.623, 1.512, 6.353], [4.461, 8.338, 10.26], [9.323, 7.994, 6.566], [3.351, 4.398, 9.374], [2.025, 3.406, 5.532], [4.542, 7.228, 9.077], [2.175, 1.933, 7.582], [4.881, 1.523, 12.243], [7.334, 10.085, 14.926], [0.117, 1.28, 9.171], [3.424, 2.29, 12.144], [5.944, 7.46, 8.258], [6.15, 8.318, 6.878], [4.642, 10.456, 11.938], [8.976, 4.518, 11.882], [9.721, 7.927, 9.682], [2.515, 1.098, 10.07], [8.635, 5.38, 7.994], [1.447, 2.0, 6.125], [6.544, 8.717, 11.825], [5.937, 2.12, 11.126], [7.558, 3.377, 17.187], [9.652, 1.697, 12.124], [2.174, 2.352, 11.121], [1.71, 0.561, 5.404], [4.296, 3.131, 9.476], [5.527, 1.915, 13.667], [3.375, 7.465, 6.362], [9.518, 6.581, 5.784], [6.53, 9.764, 16.309], [7.717, 8.217, 6.459], [4.157, 5.774, 9.756], [3.365, 7.484, 7.988], [2.111, 4.739, 6.508], [1.91, 10.132, 15.582], [8.258, 4.146, 8.969], [6.875, 0.624, 7.519], [3.033, 4.495, 7.803], [9.944, 7.774, 8.072], [8.757, 1.264, 10.804], [0.733, 2.066, 11.792], [5.924, 9.937, 6.971], [8.842, 2.826, 8.218], [9.755, 9.488, 10.057], [4.935, 7.755, 5.907], [0.576, 4.932, 7.006], [10.242, 9.147, 5.878], [8.48, 7.173, 10.349], [9.266, 0.428, 9.507], [5.789, 2.655, 9.621], [5.98, 1.523, 8.511], [7.596, 5.274, 12.176], [4.927, 8.866, 11.756], [9.144, 4.268, 10.303], [9.488, 8.089, 12.853], [1.67, 0.915, 8.735], [10.326, 1.927, 6.248], [8.086, 10.448, 8.364], [2.15, 3.857, 10.376], [10.272, 5.427, 12.434], [6.739, 1.101, 18.994], [1.042, 6.245, 16.671], [1.457, 4.603, 24.591], [1.627, 10.193, 19.29], [8.462, 6.048, 23.061], [10.146, 9.322, 18.875], [8.48, 8.71, 20.641], [10.328, 7.729, 20.431], [10.462, 4.093, 19.35], [1.222, 1.042, 20.837], [6.705, 2.212, 22.585], [10.168, 2.326, 20.425], [1.451, 2.159, 24.528], [6.76, 6.216, 18.949], [3.206, 3.455, 24.167], [3.247, 5.779, 19.049], [6.707, 3.462, 24.172], [5.769, 5.451, 16.0], [4.96, 9.854, 24.588], [3.24, 2.46, 17.034], [10.204, 7.455, 22.57], [2.95, 7.438, 20.404], [8.62, 0.99, 20.786], [1.401, 8.914, 20.942], [8.131, 10.098, 19.203], [4.895, 0.149, 19.056], [6.71, 10.182, 22.774], [8.463, 9.86, 24.586], [6.64, 2.431, 20.507], [3.21, 4.926, 22.776], [3.098, 0.974, 18.475], [6.797, 7.498, 20.506], [10.207, 10.181, 22.764], [6.893, 3.71, 18.653], [3.205, 2.205, 22.58], [1.32, 6.209, 20.95], [4.96, 0.796, 23.066], [10.21, 8.709, 24.154], [1.458, 0.793, 23.053], [10.199, 2.209, 22.574], [1.802, 3.665, 17.45], [5.335, 3.903, 20.767], [8.502, 6.227, 20.938], [8.458, 2.167, 24.537], [4.96, 6.044, 23.064], [9.385, 8.05, 15.738], [3.212, 8.707, 24.158], [6.72, 7.46, 22.579], [3.214, 7.453, 22.575], [3.212, 10.178, 22.767], [4.954, 4.606, 24.596], [3.524, 9.2, 19.563], [6.24, 9.14, 19.584], [1.46, 7.412, 24.523], [5.107, 1.003, 20.915], [1.325, 5.406, 18.416], [8.565, 5.011, 19.262], [8.47, 7.416, 24.536], [6.709, 4.933, 22.782], [5.359, 0.142, 16.983], [8.458, 0.8, 23.059], [1.459, 6.04, 23.057], [5.087, 4.94, 19.187], [4.953, 2.162, 24.541], [8.42, 3.508, 20.675], [4.965, 7.413, 24.534], [8.459, 4.61, 24.592], [10.209, 4.927, 22.772], [4.917, 6.644, 20.854], [6.715, 8.71, 24.164], [10.206, 3.456, 24.163], [1.461, 9.854, 24.578], [0.315, 1.413, 18.555], [1.594, 9.454, 17.066], [7.206, 6.91, 14.164], [7.668, 9.39, 17.408], [8.435, 4.728, 17.036], [9.03, 3.118, 12.659], [5.585, 3.693, 14.581], [9.782, 6.59, 18.69], [4.19, 7.969, 12.858], [5.773, 8.242, 16.008], [4.493, 3.39, 18.146], [9.332, 9.778, 14.683], [3.941, 3.343, 15.315], [10.397, 2.037, 16.779], [3.834, 7.779, 14.877], [0.569, 7.148, 12.407], [0.197, 7.964, 17.234], [8.582, 2.179, 17.564], [7.148, 6.756, 16.036], [1.481, 7.583, 18.888], [9.814, 0.337, 16.302], [1.837, 1.253, 15.899], [7.688, 7.242, 12.238], [6.685, 2.864, 15.912]]}, "structure_after_r2SCAN": {"cell_angstrom": [10.5, 10.5, 30.0], "elements": "Si O Si O O O O O O Si O O O O Si Si O Si O Si O O O O Si O Si Si O O Si O O Si Si Si O O O Si O Si O O O Si Si Si Si O O O O O O O O O O O Si Si O O Si O O Si O O O O O O O Hf Hf O O Hf O O O Hf O O Hf O Hf O O Hf O Hf O O Hf Hf O O Hf O O Hf O O O O Hf Hf Hf O O O O O Hf O Hf O O O O O O O O Hf Hf O O O Hf Hf Hf O O O O O O Hf Hf O O O O O O O Te O O O O Sn O Te Sn Te Sn O Te O O O Sn O", "tags": "000101000011010100011110011110011111011001010010000110010001110111100011112121111121212121212111112212112121222211122122222112111221221212221222111111111111111111111111", "positions_angstrom": [[9.522, 5.212, 6.627], [1.116, 10.161, 7.837], [8.882, 2.516, 6.62], [0.881, 9.374, 14.406], [2.77, 6.05, 5.794], [9.71, 0.61, 13.08], [8.828, 3.955, 5.843], [6.67, 3.954, 9.193], [2.35, 8.626, 5.912], [1.227, 9.735, 6.247], [3.395, 9.396, 14.963], [0.58, 7.384, 10.547], [7.623, 1.512, 6.353], [4.434, 8.308, 10.277], [9.323, 7.994, 6.566], [3.374, 4.416, 9.359], [2.025, 3.406, 5.532], [4.542, 7.228, 9.077], [2.175, 1.933, 7.582], [4.8, 1.434, 12.151], [7.449, 10.532, 14.692], [0.119, 1.294, 9.156], [3.4, 2.278, 12.103], [5.944, 7.46, 8.258], [6.15, 8.318, 6.878], [4.546, 10.359, 11.968], [8.87, 4.549, 11.881], [9.74, 7.957, 9.682], [2.499, 1.123, 10.075], [8.635, 5.38, 7.994], [1.447, 2.0, 6.125], [6.57, 8.75, 11.783], [5.89, 2.047, 11.092], [7.495, 3.638, 16.755], [9.645, 1.784, 12.044], [2.15, 2.418, 11.076], [1.71, 0.561, 5.404], [4.295, 3.133, 9.47], [5.439, 1.816, 13.599], [3.375, 7.465, 6.362], [9.518, 6.581, 5.784], [6.608, 10.23, 16.062], [7.717, 8.217, 6.459], [4.207, 5.768, 9.742], [3.365, 7.484, 7.988], [2.111, 4.739, 6.508], [1.974, 10.042, 15.43], [8.258, 4.146, 8.969], [6.875, 0.624, 7.519], [3.033, 4.495, 7.803], [9.944, 7.774, 8.072], [8.727, 1.331, 10.745], [0.692, 2.254, 11.713], [5.924, 9.937, 6.971], [8.842, 2.826, 8.218], [9.765, 9.518, 10.054], [4.935, 7.755, 5.907], [0.576, 4.932, 7.006], [10.242, 9.147, 5.878], [8.477, 7.204, 10.311], [9.264, 0.446, 9.49], [5.784, 2.654, 9.605], [5.98, 1.523, 8.511], [7.466, 5.306, 12.089], [4.961, 8.803, 11.739], [9.127, 4.29, 10.313], [9.503, 8.172, 12.778], [1.67, 0.915, 8.735], [10.326, 1.927, 6.248], [8.086, 10.448, 8.364], [2.172, 3.92, 10.36], [10.085, 5.528, 12.48], [6.859, 1.249, 18.75], [1.153, 6.346, 16.389], [1.515, 4.68, 24.371], [1.691, 10.29, 19.097], [8.52, 6.125, 22.841], [10.203, 9.379, 18.665], [8.536, 8.783, 20.423], [10.404, 7.809, 20.24], [10.516, 4.183, 19.12], [1.277, 1.138, 20.586], [6.763, 2.289, 22.365], [10.246, 2.428, 20.244], [1.508, 2.236, 24.308], [6.851, 6.327, 18.735], [3.264, 3.532, 23.948], [3.306, 5.852, 18.831], [6.765, 3.539, 23.952], [5.294, 6.268, 15.662], [5.018, 9.93, 24.368], [3.362, 2.496, 16.819], [10.262, 7.532, 22.35], [3.015, 7.525, 20.2], [8.704, 1.084, 20.553], [1.468, 8.998, 20.711], [8.223, 10.204, 19.022], [4.977, 0.251, 18.856], [6.768, 10.259, 22.554], [8.521, 9.937, 24.366], [6.715, 2.51, 20.302], [3.268, 5.003, 22.556], [3.156, 1.119, 18.317], [6.842, 7.617, 20.302], [10.264, 10.258, 22.544], [7.062, 3.902, 18.302], [3.263, 2.282, 22.36], [1.373, 6.283, 20.708], [5.018, 0.873, 22.846], [10.268, 8.786, 23.934], [1.516, 0.87, 22.833], [10.257, 2.286, 22.354], [1.897, 3.676, 17.26], [5.399, 3.968, 20.44], [8.556, 6.312, 20.72], [8.516, 2.244, 24.317], [5.018, 6.121, 22.844], [9.289, 8.1, 15.658], [3.269, 8.784, 23.938], [6.778, 7.537, 22.359], [3.271, 7.53, 22.355], [3.27, 10.255, 22.547], [5.012, 4.682, 24.376], [3.583, 9.278, 19.295], [6.321, 9.237, 19.303], [1.517, 7.489, 24.303], [5.189, 1.08, 20.659], [1.412, 5.465, 18.196], [8.632, 5.109, 19.15], [8.528, 7.493, 24.316], [6.767, 5.009, 22.562], [5.367, 0.545, 16.709], [8.516, 0.877, 22.839], [1.517, 6.116, 22.837], [5.157, 5.071, 18.927], [5.011, 2.239, 24.321], [8.482, 3.599, 20.47], [5.023, 7.49, 24.314], [8.517, 4.687, 24.372], [10.267, 5.003, 22.552], [4.977, 6.738, 20.599], [6.773, 8.787, 23.944], [10.263, 3.533, 23.944], [1.519, 9.93, 24.358], [0.229, 1.525, 18.303], [1.64, 9.516, 16.935], [7.364, 6.985, 14.133], [7.725, 9.764, 17.139], [8.026, 5.085, 16.228], [8.927, 3.139, 12.652], [5.427, 3.621, 14.214], [9.816, 6.606, 18.392], [4.376, 7.766, 12.854], [5.946, 8.739, 15.679], [4.655, 3.619, 17.689], [9.355, 9.864, 14.554], [3.788, 3.499, 14.968], [10.539, 2.129, 16.496], [4.449, 7.801, 14.812], [0.556, 7.161, 12.435], [0.264, 8.0, 17.056], [8.709, 2.617, 16.959], [7.275, 7.038, 15.998], [1.522, 7.605, 18.674], [9.942, 0.426, 16.113], [2.116, 1.16, 15.585], [7.73, 7.272, 12.191], [6.468, 3.028, 15.661]]}, "run_times": ["melt and quench of 2 cells with the learned potential PET-MAD, 64 runs (168 atoms): 2,907 to 5,144 s each on 4 vCPUs (AMD EPYC).", "r²SCAN relaxation, 128 runs (168 atoms): 144 to 926 s each on 16 vCPUs (AMD EPYC, Intel Xeon).", "HSE06 single point, 4 runs (168 atoms): 432 to 620 s each on 16 vCPUs (AMD EPYC)."]}